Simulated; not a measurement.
{"material": "amorphous B₀.₉Dy₀.₁O₁.₅ on 4H-SiC", "family": "amorphous insulators on GaN and silicon carbide", "design": {"channel": "4H-SiC", "host": "B", "guest": "Dy", "share": 0.1, "nitrogen": 0}, "what": "one periodic stack of amorphous B₀.₉Dy₀.₁O₁.₅ and 4H-SiC(0001), with two interfaces", "formula": "Dy5B43C120H24O84Si120", "method": "Quenched from the melt with the learned potential PET-MAD, and partly relaxed in r²SCAN (our DFT code) with the channel's inner planes held. The barriers use this stack's line-up, HSE06 edges for the channel, and dielectric-dependent PBE0 edges for the vibrating glass. The channel is two mirrored halves, whose backs are capped with hydrogen and face each other across a gap.", "check_against_measurements": {"summary": "Barriers for holes were compared with 18 photoemission values from three groups, mostly of simple oxides on GaN. A change of insulator within one group's values was 0.63 eV off, against 1.03 eV for predicting no change, but among the metal oxides alone it was hardly better than predicting no change. Barriers for electrons failed the same check (1.6 eV off, no better than no change), and oxynitrides, the interface's own dipole and the other properties are unchecked.", "properties": {"barrier for holes": {"bar": "missed, with an error in a change of 0.63 eV, where 0.5 was allowed and predicting no change gives 1.03", "least_change_taken_as_resolved": "0.65 eV"}}, "failed": {"barrier for electrons": "an error in a change of 1.63 eV, against a bar of 0.50 and 1.60 for predicting no change"}}, "known_limit": "Against 12 measured cases on GaN and SiC, ten of this method's conduction edges were within about 0.8 eV, as often high as low. MgO's was about 3 eV too low, and that of an oxide of Al and Ti 1.5 eV too high. So a change in the barrier for electrons between insulators was no better than predicting none. Where our DFT code holds a lanthanide's 4f shell in the core, it uses pslibrary's PAW files with an added f projector. That projector was set by agreement with VASP, so a repeat in VASP isn't wholly independent.", "caveats": ["The learned potential treated Dy as Y. DFT has Dy with its 4f shell in the core, so the edges leave out any 4f levels.", "By our own rule, a cell is partly crystallised if its cations' strongest Bragg peak is over half a perfect crystal's. Glassy ones have 0.15 to 0.4 of it, and some lie between.", "The hybrid's gaps of these glasses can miss those of real films by about 2 eV either way. Silica's is 9.9 eV against a measured 8.9 (Afanas'ev and Stesmans, 2000), and MgO's barriers on GaN are 2.3 eV for holes and 0.1 for electrons, against a measured 1.2 and 2.8 (Supardan and colleagues, 2019)."], "quench_ps": 13.8, "partly_crystallised": false, "strongest_bragg_peak_of_the_cations": 0.169, "barriers_ev": {"electrons": 2.742, "holes": 3.375}, "r2scan_gap_at_one_k_point_ev": 2.887, "largest_force_left_ev_angstrom": 0.053, "structure_from_learned_potential": {"lattice_angstrom": [[9.228, 5.328, 0.0], [-9.228, 5.328, 0.0], [0.0, 0.0, 46.376]], "sites_fractional": [["Si", 0.9939, 0.4969, 0.5909], ["Si", 0.1573, 0.831, 0.5921], ["Si", 0.0003, 0.0063, 0.5892], ["Si", 0.1628, 0.3281, 0.5904], ["Si", 0.3355, 0.6679, 0.5917], ["Si", 0.3371, 0.1696, 0.59], ["Si", 0.4977, 0.4928, 0.5905], ["Si", 0.6674, 0.8337, 0.5916], ["Si", 0.503, 0.0015, 0.5903], ["Si", 0.6725, 0.3375, 0.5894], ["Si", 0.8353, 0.6697, 0.5895], ["Si", 0.8253, 0.1621, 0.5904], ["C", 0.1644, 0.6656, 0.5791], ["C", 0.3307, 0.9969, 0.5793], ["C", 0.1697, 0.1678, 0.5762], ["C", 0.331, 0.4976, 0.5783], ["C", 0.5003, 0.8335, 0.5773], ["C", 0.5032, 0.3321, 0.576], ["C", 0.6638, 0.6638, 0.5782], ["C", 0.8318, 0.0006, 0.5766], ["C", 0.6654, 0.1681, 0.5761], ["C", 0.8349, 0.5035, 0.5758], ["C", 0.9988, 0.8379, 0.5764], ["C", 0.9961, 0.3303, 0.5781], ["Si", 0.1662, 0.6666, 0.5374], ["Si", 0.3325, 0.999, 0.5372], ["Si", 0.1674, 0.167, 0.536], ["Si", 0.3328, 0.4996, 0.537], ["Si", 0.5001, 0.8333, 0.5368], ["Si", 0.5008, 0.3332, 0.536], ["Si", 0.6659, 0.6661, 0.537], ["Si", 0.8327, 1.0, 0.5364], ["Si", 0.6665, 0.1668, 0.536], ["Si", 0.8336, 0.5007, 0.5359], ["Si", 1.0, 0.8343, 0.5362], ["Si", 0.999, 0.3326, 0.5369], ["C", 0.1667, 0.5, 0.5232], ["C", 0.3333, 0.8333, 0.5232], ["C", 0.1667, 1.0, 0.5232], ["C", 0.3333, 0.3333, 0.5232], ["C", 0.5, 0.6667, 0.5232], ["C", 0.5, 0.1667, 0.5232], ["C", 0.6667, 0.5, 0.5232], ["C", 0.8333, 0.8333, 0.5232], ["C", 0.6667, 1.0, 0.5232], ["C", 0.8333, 0.3333, 0.5232], ["C", 0.0, 0.6667, 0.5232], ["C", 0.0, 0.1667, 0.5232], ["Si", 0.1667, 0.5, 0.4823], ["Si", 0.3333, 0.8333, 0.4823], ["Si", 0.1667, 1.0, 0.4823], ["Si", 0.3333, 0.3333, 0.4823], ["Si", 0.5, 0.6667, 0.4823], ["Si", 0.5, 0.1667, 0.4823], ["Si", 0.6667, 0.5, 0.4823], ["Si", 0.8333, 0.8333, 0.4823], ["Si", 0.6667, 1.0, 0.4823], ["Si", 0.8333, 0.3333, 0.4823], ["Si", 0.0, 0.6667, 0.4823], ["Si", 0.0, 0.1667, 0.4823], ["C", 0.1667, 0.6667, 0.4687], ["C", 0.3333, 0.0, 0.4687], ["C", 0.1667, 0.1667, 0.4687], ["C", 0.3333, 0.5, 0.4687], ["C", 0.5, 0.8333, 0.4687], ["C", 0.5, 0.3333, 0.4687], ["C", 0.6667, 0.6667, 0.4687], ["C", 0.8333, 0.0, 0.4687], ["C", 0.6667, 0.1667, 0.4687], ["C", 0.8333, 0.5, 0.4687], ["C", 0.0, 0.8333, 0.4687], ["C", 0.0, 0.3333, 0.4687], ["Si", 0.1667, 0.6667, 0.428], ["Si", 0.3333, 0.0, 0.428], ["Si", 0.1667, 0.1667, 0.428], ["Si", 0.3333, 0.5, 0.428], ["Si", 0.5, 0.8333, 0.428], ["Si", 0.5, 0.3333, 0.428], ["Si", 0.6667, 0.6667, 0.428], ["Si", 0.8333, 0.0, 0.428], ["Si", 0.6667, 0.1667, 0.428], ["Si", 0.8333, 0.5, 0.428], ["Si", 0.0, 0.8333, 0.428], ["Si", 0.0, 0.3333, 0.428], ["C", 1.0, 0.5, 0.4146], ["C", 0.1667, 0.8333, 0.4146], ["C", 0.0, 0.0, 0.4146], ["C", 0.1667, 0.3333, 0.4146], ["C", 0.3333, 0.6667, 0.4146], ["C", 0.3333, 0.1667, 0.4146], ["C", 0.5, 0.5, 0.4146], ["C", 0.6667, 0.8333, 0.4146], ["C", 0.5, 1.0, 0.4146], ["C", 0.6667, 0.3333, 0.4146], ["C", 0.8333, 0.6667, 0.4146], ["C", 0.8333, 0.1667, 0.4146], ["Si", 1.0, 0.5, 0.3737], ["Si", 0.1667, 0.8333, 0.3737], ["Si", 0.0, 0.0, 0.3737], ["Si", 0.1667, 0.3333, 0.3737], ["Si", 0.3333, 0.6667, 0.3737], ["Si", 0.3333, 0.1667, 0.3737], ["Si", 0.5, 0.5, 0.3737], ["Si", 0.6667, 0.8333, 0.3737], ["Si", 0.5, 1.0, 0.3737], ["Si", 0.6667, 0.3333, 0.3737], ["Si", 0.8333, 0.6667, 0.3737], ["Si", 0.8333, 0.1667, 0.3737], ["C", 0.1667, 0.6667, 0.3601], ["C", 0.3333, 0.0, 0.3601], ["C", 0.1667, 0.1667, 0.3601], ["C", 0.3333, 0.5, 0.3601], ["C", 0.5, 0.8333, 0.3601], ["C", 0.5, 0.3333, 0.3601], ["C", 0.6667, 0.6667, 0.3601], ["C", 0.8333, 0.0, 0.3601], ["C", 0.6667, 0.1667, 0.3601], ["C", 0.8333, 0.5, 0.3601], ["C", 0.0, 0.8333, 0.3601], ["C", 0.0, 0.3333, 0.3601], ["H", 0.1667, 0.6667, 0.3371], ["H", 0.3333, 0.0, 0.3371], ["H", 0.1667, 0.1667, 0.3371], ["H", 0.3333, 0.5, 0.3371], ["H", 0.5, 0.8333, 0.3371], ["H", 0.5, 0.3333, 0.3371], ["H", 0.6667, 0.6667, 0.3371], ["H", 0.8333, 0.0, 0.3371], ["H", 0.6667, 0.1667, 0.3371], ["H", 0.8333, 0.5, 0.3371], ["H", 0.0, 0.8333, 0.3371], ["H", 0.0, 0.3333, 0.3371], ["Si", 0.9959, 0.5043, 0.0008], ["Si", 0.1652, 0.8402, 0.9996], ["Si", 0.0017, 0.9975, 0.9997], ["Si", 0.1589, 0.334, 0.9991], ["Si", 0.3306, 0.6709, 0.9999], ["Si", 0.3341, 0.176, 0.9984], ["Si", 0.505, 0.5056, 0.0004], ["Si", 0.6672, 0.8297, 0.0002], ["Si", 0.5051, 0.0059, 0.0002], ["Si", 0.6662, 0.3292, 0.001], ["Si", 0.8348, 0.663, 0.0007], ["Si", 0.8382, 0.1712, 0.0004], ["C", 0.1656, 0.6718, 0.0132], ["C", 0.3356, 0.0066, 0.0122], ["C", 0.1658, 0.1694, 0.0127], ["C", 0.332, 0.5013, 0.0119], ["C", 0.5009, 0.8355, 0.0128], ["C", 0.5009, 0.3365, 0.0131], ["C", 0.6701, 0.6677, 0.0146], ["C", 0.8342, 0.9999, 0.0122], ["C", 0.6701, 0.1666, 0.0147], ["C", 0.8289, 0.4966, 0.0149], ["C", 0.9986, 0.8326, 0.0145], ["C", 0.9998, 0.3388, 0.0145], ["Si", 0.1664, 0.6678, 0.0541], ["Si", 0.3336, 0.0015, 0.0537], ["Si", 0.1667, 0.1672, 0.0538], ["Si", 0.3326, 0.5, 0.0537], ["Si", 0.5001, 0.8338, 0.054], ["Si", 0.4999, 0.3338, 0.0541], ["Si", 0.6676, 0.6668, 0.0547], ["Si", 0.8335, 0.9997, 0.0538], ["Si", 0.6676, 0.1667, 0.0548], ["Si", 0.8323, 0.499, 0.0549], ["Si", 0.9997, 0.8331, 0.0545], ["Si", 1.0, 0.3345, 0.0546], ["C", 0.1667, 0.5, 0.0677], ["C", 0.3333, 0.8333, 0.0677], ["C", 0.1667, 1.0, 0.0677], ["C", 0.3333, 0.3333, 0.0677], ["C", 0.5, 0.6667, 0.0677], ["C", 0.5, 0.1667, 0.0677], ["C", 0.6667, 0.5, 0.0677], ["C", 0.8333, 0.8333, 0.0677], ["C", 0.6667, 1.0, 0.0677], ["C", 0.8333, 0.3333, 0.0677], ["C", 0.0, 0.6667, 0.0677], ["C", 0.0, 0.1667, 0.0677], ["Si", 0.1667, 0.5, 0.1086], ["Si", 0.3333, 0.8333, 0.1086], ["Si", 0.1667, 1.0, 0.1086], ["Si", 0.3333, 0.3333, 0.1086], ["Si", 0.5, 0.6667, 0.1086], ["Si", 0.5, 0.1667, 0.1086], ["Si", 0.6667, 0.5, 0.1086], ["Si", 0.8333, 0.8333, 0.1086], ["Si", 0.6667, 1.0, 0.1086], ["Si", 0.8333, 0.3333, 0.1086], ["Si", 0.0, 0.6667, 0.1086], ["Si", 0.0, 0.1667, 0.1086], ["C", 0.1667, 0.6667, 0.1222], ["C", 0.3333, 0.0, 0.1222], ["C", 0.1667, 0.1667, 0.1222], ["C", 0.3333, 0.5, 0.1222], ["C", 0.5, 0.8333, 0.1222], ["C", 0.5, 0.3333, 0.1222], ["C", 0.6667, 0.6667, 0.1222], ["C", 0.8333, 0.0, 0.1222], ["C", 0.6667, 0.1667, 0.1222], ["C", 0.8333, 0.5, 0.1222], ["C", 0.0, 0.8333, 0.1222], ["C", 0.0, 0.3333, 0.1222], ["Si", 0.1667, 0.6667, 0.1629], ["Si", 0.3333, 0.0, 0.1629], ["Si", 0.1667, 0.1667, 0.1629], ["Si", 0.3333, 0.5, 0.1629], ["Si", 0.5, 0.8333, 0.1629], ["Si", 0.5, 0.3333, 0.1629], ["Si", 0.6667, 0.6667, 0.1629], ["Si", 0.8333, 0.0, 0.1629], ["Si", 0.6667, 0.1667, 0.1629], ["Si", 0.8333, 0.5, 0.1629], ["Si", 0.0, 0.8333, 0.1629], ["Si", 0.0, 0.3333, 0.1629], ["C", 1.0, 0.5, 0.1763], ["C", 0.1667, 0.8333, 0.1763], ["C", 0.0, 0.0, 0.1763], ["C", 0.1667, 0.3333, 0.1763], ["C", 0.3333, 0.6667, 0.1763], ["C", 0.3333, 0.1667, 0.1763], ["C", 0.5, 0.5, 0.1763], ["C", 0.6667, 0.8333, 0.1763], ["C", 0.5, 1.0, 0.1763], ["C", 0.6667, 0.3333, 0.1763], ["C", 0.8333, 0.6667, 0.1763], ["C", 0.8333, 0.1667, 0.1763], ["Si", 1.0, 0.5, 0.2172], ["Si", 0.1667, 0.8333, 0.2172], ["Si", 0.0, 0.0, 0.2172], ["Si", 0.1667, 0.3333, 0.2172], ["Si", 0.3333, 0.6667, 0.2172], ["Si", 0.3333, 0.1667, 0.2172], ["Si", 0.5, 0.5, 0.2172], ["Si", 0.6667, 0.8333, 0.2172], ["Si", 0.5, 1.0, 0.2172], ["Si", 0.6667, 0.3333, 0.2172], ["Si", 0.8333, 0.6667, 0.2172], ["Si", 0.8333, 0.1667, 0.2172], ["C", 0.1667, 0.6667, 0.2308], ["C", 0.3333, 0.0, 0.2308], ["C", 0.1667, 0.1667, 0.2308], ["C", 0.3333, 0.5, 0.2308], ["C", 0.5, 0.8333, 0.2308], ["C", 0.5, 0.3333, 0.2308], ["C", 0.6667, 0.6667, 0.2308], ["C", 0.8333, 0.0, 0.2308], ["C", 0.6667, 0.1667, 0.2308], ["C", 0.8333, 0.5, 0.2308], ["C", 0.0, 0.8333, 0.2308], ["C", 0.0, 0.3333, 0.2308], ["H", 0.1667, 0.6667, 0.2538], ["H", 0.3333, 0.0, 0.2538], ["H", 0.1667, 0.1667, 0.2538], ["H", 0.3333, 0.5, 0.2538], ["H", 0.5, 0.8333, 0.2538], ["H", 0.5, 0.3333, 0.2538], ["H", 0.6667, 0.6667, 0.2538], ["H", 0.8333, 0.0, 0.2538], ["H", 0.6667, 0.1667, 0.2538], ["H", 0.8333, 0.5, 0.2538], ["H", 0.0, 0.8333, 0.2538], ["H", 0.0, 0.3333, 0.2538], ["O", 0.8229, 0.4455, 0.6683], ["B", 0.2366, 0.2722, 0.7369], ["B", 0.661, 0.0645, 0.6391], ["O", 0.7494, 0.5148, 0.7622], ["O", 0.3713, 0.5154, 0.787], ["O", 0.6223, 0.5607, 0.8], ["O", 0.2017, 0.4019, 0.6847], ["B", 0.232, 0.883, 0.7885], ["O", 0.0629, 0.1608, 0.8259], ["O", 0.9786, 0.935, 0.8494], ["O", 0.5118, 0.9688, 0.7119], ["O", 0.9072, 0.2571, 0.8365], ["O", 0.6515, 0.4708, 0.8464], ["O", 0.4783, 0.6462, 0.6652], ["O", 0.3131, 0.8309, 0.8709], ["O", 0.8903, 0.8403, 0.7107], ["B", 0.4039, 0.8235, 0.8912], ["B", 0.0957, 0.9382, 0.9496], ["O", 0.3882, 0.3144, 0.9152], ["B", 0.9849, 0.7723, 0.6399], ["O", 0.0163, 0.988, 0.9648], ["B", 0.5317, 0.86, 0.7235], ["B", 0.8822, 0.7213, 0.6918], ["O", 0.7951, 0.1447, 0.626], ["O", 0.3557, 0.3487, 0.8375], ["O", 0.2281, 0.0934, 0.8444], ["O", 0.5313, 0.0159, 0.6253], ["B", 0.1378, 0.2562, 0.6883], ["O", 0.5951, 0.7956, 0.7105], ["B", 0.1547, 0.5029, 0.6837], ["O", 0.6804, 0.8463, 0.6258], ["O", 0.0227, 0.4666, 0.6943], ["O", 0.248, 0.6327, 0.672], ["O", 0.4554, 0.3283, 0.6678], ["B", 0.73, 0.5702, 0.8232], ["B", 0.4931, 0.2546, 0.6897], ["O", 0.1093, 0.7477, 0.7854], ["O", 0.3546, 0.1937, 0.6252], ["B", 0.0867, 0.3887, 0.9042], ["O", 0.5506, 0.5484, 0.752], ["O", 0.6549, 0.0326, 0.6686], ["O", 0.0522, 0.1551, 0.6683], ["B", 0.9814, 0.2166, 0.817], ["O", 0.4085, 0.4869, 0.8807], ["O", 0.4537, 0.6029, 0.8356], ["O", 0.9959, 0.7204, 0.8595], ["B", 0.3639, 0.6504, 0.6548], ["O", 0.1199, 0.8229, 0.6269], ["O", 0.9611, 0.4791, 0.6259], ["B", 0.9559, 0.9396, 0.7312], ["O", 0.4859, 0.4563, 0.6251], ["O", 0.0877, 0.4838, 0.8851], ["O", 0.3356, 0.2036, 0.9633], ["O", 0.978, 0.2453, 0.7885], ["B", 0.8146, 0.0498, 0.7523], ["O", 0.6976, 0.3531, 0.6247], ["B", 0.6466, 0.5434, 0.7718], ["O", 0.5231, 0.0343, 0.965], ["O", 0.9458, 0.613, 0.9228], ["B", 0.4353, 0.3252, 0.6387], ["O", 0.7272, 0.9366, 0.7701], ["B", 0.8264, 0.4825, 0.7819], ["B", 0.9221, 0.5901, 0.9506], ["B", 0.9315, 0.5215, 0.6887], ["O", 0.9808, 0.5169, 0.9661], ["O", 0.483, 0.1696, 0.9294], ["O", 0.3219, 0.6863, 0.9651], ["B", 0.557, 0.1659, 0.9531], ["Dy", 0.7242, 0.8358, 0.6704], ["O", 0.5224, 0.5323, 0.9652], ["B", 0.3268, 0.3832, 0.9013], ["O", 0.1506, 0.5888, 0.8192], ["O", 0.1235, 0.3278, 0.9643], ["O", 0.1542, 0.8609, 0.9646], ["O", 0.9688, 0.8105, 0.6665], ["B", 0.5547, 0.6633, 0.9534], ["O", 0.65, 0.7962, 0.9654], ["B", 0.6164, 0.3305, 0.8488], ["Dy", 0.9744, 0.5033, 0.8497], ["B", 0.9284, 0.7876, 0.8471], ["O", 0.4789, 0.2164, 0.8478], ["O", 0.2342, 0.1968, 0.7604], ["O", 0.0075, 0.0343, 0.6245], ["B", 0.9888, 0.2783, 0.951], ["O", 0.8611, 0.1883, 0.9655], ["O", 0.4839, 0.8206, 0.7523], ["B", 0.0877, 0.0633, 0.8405], ["O", 0.3104, 0.4229, 0.7385], ["B", 0.1815, 0.0503, 0.7623], ["O", 0.7285, 0.6408, 0.6848], ["O", 0.1194, 0.9577, 0.9216], ["B", 0.8281, 0.4267, 0.6398], ["O", 0.1708, 0.203, 0.712], ["O", 0.2628, 0.0147, 0.7798], ["O", 0.544, 0.7629, 0.7984], ["B", 0.1842, 0.7052, 0.8047], ["O", 0.858, 0.683, 0.6244], ["O", 0.3323, 0.7707, 0.9182], ["B", 0.4065, 0.4947, 0.7607], ["O", 0.3453, 0.6724, 0.6261], ["O", 0.6593, 0.0707, 0.8286], ["O", 0.6492, 0.2983, 0.966], ["B", 0.478, 0.614, 0.8059], ["B", 0.3541, 0.2223, 0.8433], ["O", 0.8924, 0.4067, 0.7741], ["O", 0.8062, 0.1759, 0.7522], ["B", 0.8901, 0.2789, 0.7719], ["B", 0.0682, 0.1643, 0.639], ["O", 0.8453, 0.6458, 0.9659], ["Dy", 0.4885, 0.8585, 0.8397], ["O", 0.5001, 0.311, 0.7152], ["O", 0.9109, 0.0411, 0.7349], ["O", 0.8264, 0.5184, 0.8102], ["B", 0.5833, 0.8404, 0.7727], ["O", 0.0642, 0.946, 0.7484], ["O", 0.9425, 0.6368, 0.7024], ["O", 0.4736, 0.6635, 0.9306], ["O", 0.5375, 0.8572, 0.8843], ["O", 0.143, 0.2975, 0.6256], ["B", 0.5605, 0.051, 0.6878], ["B", 0.3975, 0.2298, 0.9357], ["B", 0.3789, 0.7086, 0.9381], ["Dy", 0.1255, 0.783, 0.9011], ["O", 0.5226, 0.1501, 0.6799], ["O", 0.9757, 0.3177, 0.924], ["O", 0.8059, 0.7163, 0.8313], ["O", 0.1876, 0.3433, 0.9057], ["B", 0.755, 0.1963, 0.8388], ["B", 0.4082, 0.4773, 0.8519], ["O", 0.731, 0.3023, 0.8518], ["Dy", 0.5143, 0.5209, 0.7005], ["O", 0.3176, 0.8471, 0.806]]}, "structure_after_r2scan": {"lattice_angstrom": [[9.228, 5.328, 0.0], [-9.228, 5.328, 0.0], [0.0, 0.0, 46.376]], "sites_fractional": [["Si", 0.9942, 0.4961, 0.591], ["Si", 0.1584, 0.8302, 0.5922], ["Si", 0.0004, 0.005, 0.5893], ["Si", 0.1628, 0.327, 0.5908], ["Si", 0.337, 0.6668, 0.592], ["Si", 0.3372, 0.1689, 0.5902], ["Si", 0.4979, 0.4924, 0.5907], ["Si", 0.6677, 0.8328, 0.5918], ["Si", 0.5036, 0.0004, 0.5906], ["Si", 0.6723, 0.3364, 0.5893], ["Si", 0.8355, 0.669, 0.5896], ["Si", 0.826, 0.1613, 0.5904], ["C", 0.1657, 0.6648, 0.5795], ["C", 0.3315, 0.9967, 0.5796], ["C", 0.1699, 0.167, 0.5764], ["C", 0.3311, 0.4966, 0.5785], ["C", 0.5004, 0.8326, 0.5774], ["C", 0.5033, 0.3317, 0.5762], ["C", 0.6641, 0.6632, 0.5784], ["C", 0.8322, 0.9996, 0.5767], ["C", 0.6657, 0.1673, 0.5762], ["C", 0.8351, 0.503, 0.5759], ["C", 0.9994, 0.8371, 0.5765], ["C", 0.9968, 0.3299, 0.5783], ["Si", 0.1664, 0.6664, 0.5375], ["Si", 0.3327, 0.999, 0.5373], ["Si", 0.1674, 0.1668, 0.5362], ["Si", 0.3327, 0.4992, 0.5371], ["Si", 0.5002, 0.8332, 0.5369], ["Si", 0.5009, 0.3331, 0.5361], ["Si", 0.6659, 0.6659, 0.5371], ["Si", 0.8328, 0.9998, 0.5364], ["Si", 0.6665, 0.1667, 0.5361], ["Si", 0.8336, 0.5006, 0.536], ["Si", 1.0, 0.8343, 0.5363], ["Si", 0.9991, 0.3324, 0.5369], ["C", 0.1667, 0.5, 0.5232], ["C", 0.3333, 0.8333, 0.5232], ["C", 0.1667, 1.0, 0.5232], ["C", 0.3333, 0.3333, 0.5232], ["C", 0.5, 0.6667, 0.5232], ["C", 0.5, 0.1667, 0.5232], ["C", 0.6667, 0.5, 0.5232], ["C", 0.8333, 0.8333, 0.5232], ["C", 0.6667, 1.0, 0.5232], ["C", 0.8333, 0.3333, 0.5232], ["C", 0.0, 0.6667, 0.5232], ["C", 0.0, 0.1667, 0.5232], ["Si", 0.1667, 0.5, 0.4823], ["Si", 0.3333, 0.8333, 0.4823], ["Si", 0.1667, 1.0, 0.4823], ["Si", 0.3333, 0.3333, 0.4823], ["Si", 0.5, 0.6667, 0.4823], ["Si", 0.5, 0.1667, 0.4823], ["Si", 0.6667, 0.5, 0.4823], ["Si", 0.8333, 0.8333, 0.4823], ["Si", 0.6667, 1.0, 0.4823], ["Si", 0.8333, 0.3333, 0.4823], ["Si", 0.0, 0.6667, 0.4823], ["Si", 0.0, 0.1667, 0.4823], ["C", 0.1667, 0.6667, 0.4687], ["C", 0.3333, 0.0, 0.4687], ["C", 0.1667, 0.1667, 0.4687], ["C", 0.3333, 0.5, 0.4687], ["C", 0.5, 0.8333, 0.4687], ["C", 0.5, 0.3333, 0.4687], ["C", 0.6667, 0.6667, 0.4687], ["C", 0.8333, 0.0, 0.4687], ["C", 0.6667, 0.1667, 0.4687], ["C", 0.8333, 0.5, 0.4687], ["C", 0.0, 0.8333, 0.4687], ["C", 0.0, 0.3333, 0.4687], ["Si", 0.1667, 0.6667, 0.428], ["Si", 0.3333, 0.0, 0.428], ["Si", 0.1667, 0.1667, 0.428], ["Si", 0.3333, 0.5, 0.428], ["Si", 0.5, 0.8333, 0.428], ["Si", 0.5, 0.3333, 0.428], ["Si", 0.6667, 0.6667, 0.428], ["Si", 0.8333, 0.0, 0.428], ["Si", 0.6667, 0.1667, 0.428], ["Si", 0.8333, 0.5, 0.428], ["Si", 0.0, 0.8333, 0.428], ["Si", 0.0, 0.3333, 0.428], ["C", 1.0, 0.5, 0.4146], ["C", 0.1667, 0.8333, 0.4146], ["C", 0.0, 0.0, 0.4146], ["C", 0.1667, 0.3333, 0.4146], ["C", 0.3333, 0.6667, 0.4146], ["C", 0.3333, 0.1667, 0.4146], ["C", 0.5, 0.5, 0.4146], ["C", 0.6667, 0.8333, 0.4146], ["C", 0.5, 1.0, 0.4146], ["C", 0.6667, 0.3333, 0.4146], ["C", 0.8333, 0.6667, 0.4146], ["C", 0.8333, 0.1667, 0.4146], ["Si", 1.0, 0.5, 0.3737], ["Si", 0.1667, 0.8333, 0.3737], ["Si", 0.0, 0.0, 0.3737], ["Si", 0.1667, 0.3333, 0.3737], ["Si", 0.3333, 0.6667, 0.3737], ["Si", 0.3333, 0.1667, 0.3737], ["Si", 0.5, 0.5, 0.3737], ["Si", 0.6667, 0.8333, 0.3737], ["Si", 0.5, 1.0, 0.3737], ["Si", 0.6667, 0.3333, 0.3737], ["Si", 0.8333, 0.6667, 0.3737], ["Si", 0.8333, 0.1667, 0.3737], ["C", 0.1667, 0.6667, 0.3601], ["C", 0.3333, 0.0, 0.3601], ["C", 0.1667, 0.1667, 0.3601], ["C", 0.3333, 0.5, 0.3601], ["C", 0.5, 0.8333, 0.3601], ["C", 0.5, 0.3333, 0.3601], ["C", 0.6667, 0.6667, 0.3601], ["C", 0.8333, 0.0, 0.3601], ["C", 0.6667, 0.1667, 0.3601], ["C", 0.8333, 0.5, 0.3601], ["C", 0.0, 0.8333, 0.3601], ["C", 0.0, 0.3333, 0.3601], ["H", 0.1667, 0.6667, 0.3371], ["H", 0.3333, 0.0, 0.3371], ["H", 0.1667, 0.1667, 0.3371], ["H", 0.3333, 0.5, 0.3371], ["H", 0.5, 0.8333, 0.3371], ["H", 0.5, 0.3333, 0.3371], ["H", 0.6667, 0.6667, 0.3371], ["H", 0.8333, 0.0, 0.3371], ["H", 0.6667, 0.1667, 0.3371], ["H", 0.8333, 0.5, 0.3371], ["H", 0.0, 0.8333, 0.3371], ["H", 0.0, 0.3333, 0.3371], ["Si", 0.9962, 0.5022, 0.0007], ["Si", 0.1655, 0.8394, 0.9995], ["Si", 0.0012, 0.9969, 0.0002], ["Si", 0.1584, 0.3318, 0.9996], ["Si", 0.3306, 0.6693, 0.0], ["Si", 0.3343, 0.1742, 0.9988], ["Si", 0.5049, 0.5037, 0.0006], ["Si", 0.6668, 0.8281, 0.0004], ["Si", 0.5051, 0.0029, 0.0008], ["Si", 0.6653, 0.3269, 0.0011], ["Si", 0.8357, 0.6617, 0.0001], ["Si", 0.8367, 0.1688, 0.001], ["C", 0.1654, 0.6705, 0.013], ["C", 0.3357, 0.0047, 0.0122], ["C", 0.166, 0.168, 0.0129], ["C", 0.3318, 0.4998, 0.0119], ["C", 0.5008, 0.8334, 0.0131], ["C", 0.5011, 0.3352, 0.0132], ["C", 0.671, 0.6663, 0.0144], ["C", 0.8335, 0.9982, 0.0125], ["C", 0.6696, 0.1652, 0.015], ["C", 0.829, 0.4952, 0.0145], ["C", 0.9986, 0.8313, 0.0143], ["C", 0.9993, 0.3373, 0.0147], ["Si", 0.1662, 0.6676, 0.054], ["Si", 0.3334, 0.001, 0.0537], ["Si", 0.1668, 0.167, 0.0539], ["Si", 0.3325, 0.4995, 0.0536], ["Si", 0.5001, 0.8335, 0.0541], ["Si", 0.5001, 0.3337, 0.0541], ["Si", 0.6681, 0.6666, 0.0545], ["Si", 0.8332, 0.9992, 0.0539], ["Si", 0.6676, 0.1666, 0.0549], ["Si", 0.8321, 0.4987, 0.0546], ["Si", 0.9994, 0.8326, 0.0544], ["Si", 0.9997, 0.3344, 0.0546], ["C", 0.1667, 0.5, 0.0677], ["C", 0.3333, 0.8333, 0.0677], ["C", 0.1667, 1.0, 0.0677], ["C", 0.3333, 0.3333, 0.0677], ["C", 0.5, 0.6667, 0.0677], ["C", 0.5, 0.1667, 0.0677], ["C", 0.6667, 0.5, 0.0677], ["C", 0.8333, 0.8333, 0.0677], ["C", 0.6667, 1.0, 0.0677], ["C", 0.8333, 0.3333, 0.0677], ["C", 0.0, 0.6667, 0.0677], ["C", 0.0, 0.1667, 0.0677], ["Si", 0.1667, 0.5, 0.1086], ["Si", 0.3333, 0.8333, 0.1086], ["Si", 0.1667, 1.0, 0.1086], ["Si", 0.3333, 0.3333, 0.1086], ["Si", 0.5, 0.6667, 0.1086], ["Si", 0.5, 0.1667, 0.1086], ["Si", 0.6667, 0.5, 0.1086], ["Si", 0.8333, 0.8333, 0.1086], ["Si", 0.6667, 1.0, 0.1086], ["Si", 0.8333, 0.3333, 0.1086], ["Si", 0.0, 0.6667, 0.1086], ["Si", 0.0, 0.1667, 0.1086], ["C", 0.1667, 0.6667, 0.1222], ["C", 0.3333, 0.0, 0.1222], ["C", 0.1667, 0.1667, 0.1222], ["C", 0.3333, 0.5, 0.1222], ["C", 0.5, 0.8333, 0.1222], ["C", 0.5, 0.3333, 0.1222], ["C", 0.6667, 0.6667, 0.1222], ["C", 0.8333, 0.0, 0.1222], ["C", 0.6667, 0.1667, 0.1222], ["C", 0.8333, 0.5, 0.1222], ["C", 0.0, 0.8333, 0.1222], ["C", 0.0, 0.3333, 0.1222], ["Si", 0.1667, 0.6667, 0.1629], ["Si", 0.3333, 0.0, 0.1629], ["Si", 0.1667, 0.1667, 0.1629], ["Si", 0.3333, 0.5, 0.1629], ["Si", 0.5, 0.8333, 0.1629], ["Si", 0.5, 0.3333, 0.1629], ["Si", 0.6667, 0.6667, 0.1629], ["Si", 0.8333, 0.0, 0.1629], ["Si", 0.6667, 0.1667, 0.1629], ["Si", 0.8333, 0.5, 0.1629], ["Si", 0.0, 0.8333, 0.1629], ["Si", 0.0, 0.3333, 0.1629], ["C", 1.0, 0.5, 0.1763], ["C", 0.1667, 0.8333, 0.1763], ["C", 0.0, 0.0, 0.1763], ["C", 0.1667, 0.3333, 0.1763], ["C", 0.3333, 0.6667, 0.1763], ["C", 0.3333, 0.1667, 0.1763], ["C", 0.5, 0.5, 0.1763], ["C", 0.6667, 0.8333, 0.1763], ["C", 0.5, 1.0, 0.1763], ["C", 0.6667, 0.3333, 0.1763], ["C", 0.8333, 0.6667, 0.1763], ["C", 0.8333, 0.1667, 0.1763], ["Si", 1.0, 0.5, 0.2172], ["Si", 0.1667, 0.8333, 0.2172], ["Si", 0.0, 0.0, 0.2172], ["Si", 0.1667, 0.3333, 0.2172], ["Si", 0.3333, 0.6667, 0.2172], ["Si", 0.3333, 0.1667, 0.2172], ["Si", 0.5, 0.5, 0.2172], ["Si", 0.6667, 0.8333, 0.2172], ["Si", 0.5, 1.0, 0.2172], ["Si", 0.6667, 0.3333, 0.2172], ["Si", 0.8333, 0.6667, 0.2172], ["Si", 0.8333, 0.1667, 0.2172], ["C", 0.1667, 0.6667, 0.2308], ["C", 0.3333, 0.0, 0.2308], ["C", 0.1667, 0.1667, 0.2308], ["C", 0.3333, 0.5, 0.2308], ["C", 0.5, 0.8333, 0.2308], ["C", 0.5, 0.3333, 0.2308], ["C", 0.6667, 0.6667, 0.2308], ["C", 0.8333, 0.0, 0.2308], ["C", 0.6667, 0.1667, 0.2308], ["C", 0.8333, 0.5, 0.2308], ["C", 0.0, 0.8333, 0.2308], ["C", 0.0, 0.3333, 0.2308], ["H", 0.1667, 0.6667, 0.2538], ["H", 0.3333, 0.0, 0.2538], ["H", 0.1667, 0.1667, 0.2538], ["H", 0.3333, 0.5, 0.2538], ["H", 0.5, 0.8333, 0.2538], ["H", 0.5, 0.3333, 0.2538], ["H", 0.6667, 0.6667, 0.2538], ["H", 0.8333, 0.0, 0.2538], ["H", 0.6667, 0.1667, 0.2538], ["H", 0.8333, 0.5, 0.2538], ["H", 0.0, 0.8333, 0.2538], ["H", 0.0, 0.3333, 0.2538], ["O", 0.8226, 0.4343, 0.6684], ["B", 0.2707, 0.2475, 0.735], ["B", 0.6638, 0.0602, 0.639], ["O", 0.7443, 0.4798, 0.7687], ["O", 0.3786, 0.4981, 0.7875], ["O", 0.6126, 0.5383, 0.8031], ["O", 0.208, 0.391, 0.6886], ["B", 0.2255, 0.8444, 0.7918], ["O", 0.0426, 0.1636, 0.8462], ["O", 0.9485, 0.9151, 0.8515], ["O", 0.5368, 0.9794, 0.7141], ["O", 0.8804, 0.2502, 0.8472], ["O", 0.6226, 0.4479, 0.8517], ["O", 0.4828, 0.6451, 0.667], ["O", 0.3191, 0.8285, 0.8709], ["O", 0.9028, 0.8298, 0.7127], ["B", 0.4067, 0.8137, 0.8908], ["B", 0.0979, 0.9442, 0.95], ["O", 0.4016, 0.3144, 0.9158], ["B", 0.9868, 0.7712, 0.6399], ["O", 0.0156, 0.9888, 0.9652], ["B", 0.5605, 0.8721, 0.7255], ["B", 0.8903, 0.7156, 0.6924], ["O", 0.7975, 0.1438, 0.6261], ["O", 0.3348, 0.3253, 0.8408], ["O", 0.2023, 0.0714, 0.8522], ["O", 0.5336, 0.0132, 0.6257], ["B", 0.1531, 0.245, 0.6891], ["O", 0.6155, 0.8022, 0.7113], ["B", 0.1546, 0.4855, 0.6841], ["O", 0.681, 0.8458, 0.626], ["O", 0.0216, 0.4498, 0.694], ["O", 0.2433, 0.6118, 0.6708], ["O", 0.4657, 0.3279, 0.6678], ["B", 0.7135, 0.5409, 0.8289], ["B", 0.5031, 0.2526, 0.6893], ["O", 0.0843, 0.7309, 0.7941], ["O", 0.3561, 0.1938, 0.6255], ["B", 0.093, 0.3744, 0.906], ["O", 0.5622, 0.5332, 0.7538], ["O", 0.6608, 0.0283, 0.6686], ["O", 0.0598, 0.1509, 0.6689], ["B", 0.9608, 0.2039, 0.8314], ["O", 0.4006, 0.4783, 0.882], ["O", 0.454, 0.5837, 0.836], ["O", 0.9923, 0.7197, 0.8646], ["B", 0.3669, 0.6422, 0.6549], ["O", 0.121, 0.821, 0.627], ["O", 0.9602, 0.4772, 0.6259], ["B", 0.992, 0.9247, 0.7321], ["O", 0.487, 0.4563, 0.6256], ["O", 0.1043, 0.4767, 0.8879], ["O", 0.3369, 0.2002, 0.9635], ["O", 0.9575, 0.2043, 0.8022], ["B", 0.8526, 0.0247, 0.7571], ["O", 0.6964, 0.3509, 0.6247], ["B", 0.6467, 0.5202, 0.7751], ["O", 0.5259, 0.0274, 0.9656], ["O", 0.9577, 0.6137, 0.9217], ["B", 0.4398, 0.3249, 0.6388], ["O", 0.7587, 0.8991, 0.7711], ["B", 0.8057, 0.4369, 0.7902], ["B", 0.929, 0.5896, 0.9499], ["B", 0.9342, 0.5094, 0.6881], ["O", 0.9829, 0.5138, 0.9657], ["O", 0.4793, 0.1565, 0.93], ["O", 0.3226, 0.6852, 0.9652], ["B", 0.5568, 0.1575, 0.9536], ["Dy", 0.7308, 0.83, 0.6699], ["O", 0.5254, 0.5296, 0.9654], ["B", 0.3297, 0.3753, 0.9029], ["O", 0.0986, 0.5559, 0.8281], ["O", 0.1192, 0.3214, 0.965], ["O", 0.1544, 0.8625, 0.9642], ["O", 0.9715, 0.8071, 0.6669], ["B", 0.5562, 0.6602, 0.9537], ["O", 0.6495, 0.7938, 0.9655], ["B", 0.5873, 0.3089, 0.8571], ["Dy", 0.9449, 0.4875, 0.8631], ["B", 0.9143, 0.7717, 0.8511], ["O", 0.4507, 0.1949, 0.8569], ["O", 0.2816, 0.1685, 0.7568], ["O", 0.0078, 0.0318, 0.6248], ["B", 0.9849, 0.2682, 0.9516], ["O", 0.8568, 0.1827, 0.966], ["O", 0.5222, 0.8368, 0.7547], ["B", 0.064, 0.0491, 0.85], ["O", 0.3222, 0.3947, 0.7399], ["B", 0.2218, 0.0214, 0.7593], ["O", 0.7349, 0.6363, 0.6859], ["O", 0.1264, 0.9703, 0.9221], ["B", 0.827, 0.4211, 0.6396], ["O", 0.2007, 0.1869, 0.7097], ["O", 0.2845, 0.9757, 0.7797], ["O", 0.5593, 0.7444, 0.799], ["B", 0.148, 0.6708, 0.8125], ["O", 0.8586, 0.6836, 0.6248], ["O", 0.3391, 0.773, 0.9185], ["B", 0.4147, 0.4727, 0.7619], ["O", 0.3565, 0.6709, 0.6264], ["O", 0.6397, 0.064, 0.8343], ["O", 0.6461, 0.2918, 0.966], ["B", 0.4941, 0.5921, 0.8067], ["B", 0.3286, 0.2009, 0.8499], ["O", 0.8603, 0.3505, 0.7835], ["O", 0.8358, 0.1453, 0.7587], ["B", 0.8821, 0.2357, 0.7819], ["B", 0.0712, 0.1616, 0.6394], ["O", 0.852, 0.6455, 0.965], ["Dy", 0.4888, 0.8361, 0.8393], ["O", 0.5127, 0.3098, 0.7149], ["O", 0.964, 0.0321, 0.742], ["O", 0.7996, 0.477, 0.8179], ["B", 0.612, 0.8258, 0.774], ["O", 0.1094, 0.9217, 0.7435], ["O", 0.9509, 0.628, 0.7016], ["O", 0.4729, 0.6584, 0.9311], ["O", 0.5349, 0.8323, 0.8836], ["O", 0.1434, 0.2952, 0.6262], ["B", 0.573, 0.051, 0.6885], ["B", 0.4, 0.2235, 0.9363], ["B", 0.3809, 0.7064, 0.9384], ["Dy", 0.1432, 0.8004, 0.9029], ["O", 0.5293, 0.1455, 0.6801], ["O", 0.9732, 0.3016, 0.9239], ["O", 0.7912, 0.6869, 0.8361], ["O", 0.1903, 0.326, 0.9094], ["B", 0.7289, 0.1845, 0.8476], ["B", 0.3996, 0.4608, 0.8533], ["O", 0.6996, 0.2817, 0.863], ["Dy", 0.5224, 0.5175, 0.7013], ["O", 0.2982, 0.7897, 0.8085]]}, "definitions": "The barrier for holes is the channel's valence edge less the insulator's, and that for electrons is the insulator's conduction edge less the channel's. By our own rule, the glass's valence edge passes over one filled level for every 20 anions, which in oxides usually puts it 0.2 to 0.7 eV under the highest, and with nitrogen can put it further. Its conduction edge passes over up to as many empty levels that are spread over fewer than ten atoms.", "run_times": ["r²SCAN and HSE06 on the channel's crystal in our DFT code (8 atoms): 8 s on 16 vCPUs (Intel Xeon).", "melt, quench and vibrations of the glass with PET-MAD, 6 runs (125 atoms): 2,662 to 3,366 s each on 4 vCPUs (AMD EPYC).", "r²SCAN relaxation of the glass in our DFT code, 6 runs (125 atoms): 590 to 1,026 s each on 16 vCPUs (Intel Xeon).", "levels of the glass in our DFT code, once with HSE06 and twice with dielectric-dependent PBE0, 6 runs (125 atoms): 305 to 611 s each on 16 vCPUs (Intel Xeon).", "melt and quench of the insulator on the channel with PET-MAD, 10 runs (300 atoms): 1,285 to 2,053 s each on 16 vCPUs (AMD EPYC).", "r²SCAN relaxation of the stack in our DFT code, 10 runs (396 atoms): 357 to 697 s each on 16 vCPUs (Intel Xeon)."]}